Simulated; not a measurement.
{"formula": "Rb2SeI2Cl4", "space_group": "I4/m", "property": "point defect", "of": {"defect": "interstitial H"}, "method": {"name": "r²SCAN+rVV10 supercell at one k-point, searched from several starting structures in PBEsol, corrected for its size, and set against HSE06's band edges", "program": "VASP 6.6.1, with our DFT code for the band edges and the permittivity, and pydefect 0.10.1 for the correction"}, "notes": ["Charges from +1 to −1 were calculated, in a supercell of 54 atoms whose images lie 12.6 Å apart. There, at one mean-value k-point, away from Γ, VASP relaxed eleven defect structures with PBEsol, and then, with r²SCAN+rVV10, the best at each charge that the defect held. A relaxation stops, often at its first step in the second functional, once it is predicted to gain under 4 meV more in the first or 8 meV in the second, and that gain is counted. One that runs out of steps may have up to 50 meV left. The size correction (after Kumagai and Oba) uses a static permittivity of 8.0 to 11.1 by axis.", "H₂ is taken as no richer than at 1000 K and 1 bar, and all else is at 0 K. Steam and hydrogen's other gaseous compounds are counted only as solids at 0 K, so in a crystal that hydrogen reduces easily the true formation energy is higher.", "Only its likeliest places were calculated, so a lower one may have been missed. Only the nearest neighbours are listed, so longer bonds may be left out.", "The remaining notes are on the crystal's structure and ground state.", "The gap of a halide in r²SCAN+rVV10 is typically 25 to 35% too narrow, by our tests.", "With spin–orbit coupling a gap in r²SCAN+rVV10 is usually too narrow, so it needn't be nearer the real one than the gap without."], "caution": "Some of these results are doubtful; see the notes after them.", "values": {"host_band_gap_eV": 2.0, "stable_charges": [1, 0, -1], "transition_levels": [{"charges": "+1/0", "above_valence_band_eV": 0.93, "below_conduction_band_eV": 1.07, "kind": "electron localised at the defect"}, {"charges": "0/-1", "above_valence_band_eV": null, "below_conduction_band_eV": null}], "formation_energy_with_fermi_level_at_valence_band_top_eV": {"+1": 0.07, "0": 1.01, "-1": 2.62}, "formation_energy_with_fermi_level_in_mid_gap_eV": 1.01, "growth_for_these_energies": {"favours_the_defect": "most", "chemical_potentials_from_elements_at_0_K_eV": {"H": -0.71}, "in_equilibrium_with": ["H₂ gas at 1000 K and 1 bar"]}, "unpaired_electrons": {"+1": 0, "0": 1, "-1": 0}, "capture_of_a_carrier": {"charge_before": 0, "captures": "hole", "zero_phonon_line_eV": 0.93, "relaxation_energy_eV": 0.76, "mean_phonon_energy_meV": 32, "huang_rhys_factor": null, "classical_barrier_to_nonradiative_capture_eV": 0.01, "emission_peak_if_radiative_eV": null, "emission_width_at_300_K_eV": null}}, "structure": {"cell": {"a": 7.555, "c": 10.117}, "sites": [["Rb", "4d", 0, 0.5, 0.25], ["Se", "2a", 0, 0, 0], ["I", "4e", 0, 0, 0.2762], ["Cl", "8h", 0.2048, 0.2466, 0]], "relaxed_in": "r²SCAN+rVV10", "starting_structure": "a calculated one, made by putting other elements into a structure from the Materials Project or the Crystallography Open Database and relaxing it with the learned potential PET-OMat"}, "ground_state": {"method": "r²SCAN+rVV10", "program": "our DFT code", "energy_above_hull_meV_per_atom": 37, "magnetic_order": "none"}, "notes_on_the_results": {"notes": ["Aligned by the mean electrostatic potential, HSE06's valence-band top lies 0.18 eV below r²SCAN+rVV10's, and its conduction-band bottom 0.20 eV above r²SCAN+rVV10's, whose gap is 1.62 eV with the supercell's settings. These values leave out spin–orbit coupling, which narrows the ground state's gap by 0.18 eV. Unless it is said below, a deep level stays put while those edges move, so its depth changes by that edge's shift.", "At the level (+1/0) the electron is localised in an antibonding orbital around one Se (one with 3 Cl and 2 I neighbours). Its energy is taken from the orbital that it fills, in the distorted cell with that orbital empty, since r²SCAN would spread it out, and moves with the conduction-band bottom from r²SCAN to HSE06. The level (0/−1) isn't settled, since if the localised electron comes out too deep, it comes out too near the conduction band. The crossing (+1/−1) doesn't depend on that, and lies 1.27 eV above the valence-band top.", "At a charge of +1, it has 1 Cl at 1.36 Å. At a charge of −1, it has 1 Se at 1.58 Å, and one I atom has moved 0.8 Å away from it. At a charge of 0 the defect has the localised electron. 43% of its orbital is on one Se, with 29% on one Cl nearby. The Se's 3 bonds to Cl, of 2.22 to 2.42 Å, lengthen by between 0.00 and 0.40 Å, and its 2 bonds to I, of 2.78 to 2.81 Å, shorten by 0.02 Å.", "At a charge of 0 the defect can capture a hole from the valence-band top, which frees 0.93 eV. The atoms then move, by 9.9 amu^½ Å in mass-weighted distance, and give 0.76 eV to phonons, so the emission peaks at 0.17 eV. Of that relaxation, 0.16 eV is the correction for the cell's size, mostly for the ions' polarisation beyond it. The motion and its forces are only those within the cell. By the forces that set off that motion, the phonons' mean energy is 32 meV, and so the Huang–Rhys factor is 24. That makes the band 0.37 eV wide at half its height in the cold, and 0.49 eV at 300 K. The two states' parabolas cross 0.01 eV up, which is the classical barrier to capture without light. Any error in HSE06's gap passes into these energies. Stiff modes rule the phonons' mean energy, and far softer ones the atoms' motion, so that Huang–Rhys factor can't be trusted. By these energies so much of what the capture frees goes to phonons that it would hardly give light, so its peak and width are only for information. The hole is taken from its band's edge, though by this method it first traps itself in this crystal, by 0.19 eV, which would lower the zero-phonon line by as much. In our tests in GaN, this method's emission peaks were 0.15 to 0.9 eV too low.", "At a charge of −1 at least one starting structure didn't settle, or rearranged the whole cell, and is left out.", "By this method an electron also traps itself in the perfect crystal, by 0.26 eV, so no more than the rest of its depth binds it to the defect.", "These numbers aren't settled, and are only for information. Counted from the valence-band top, the runs put the level (0/−1) at 1.62 eV."], "on_the_method": {"known_error": "This sort of defect wasn't checked systematically, but donors' levels deeper than 0.1 eV were 0.4 eV from measured ones on average, and anion vacancies' 0.6 eV; formation energies were 0.5 eV off for Schottky and Frenkel pairs, nearly all in halides, and a like calculation of neutral oxygen vacancies was 0.8 eV off."}}, "run_times": {"this_property": ["Our DFT code, r²SCAN single point, 2 runs (9 atoms): 6 s (3×3×3 k-mesh) and 9 s (5×5×5 k-mesh) on 4 vCPUs (Intel Xeon).", "Our DFT code, r²SCAN single point with band energies, 3 runs (9 atoms): from 11 s (3×3×3 k-mesh, bands at 46 k-points) to 15 s (4×4×4 k-mesh, bands at 4 k-points) on 4 vCPUs (Intel Xeon), summing to 37 s.", "Our DFT code, HSE06 single point with band energies (9 atoms, 3×3×3 k-mesh, bands at 4 k-points): 43 s on 16 vCPUs (Intel Xeon).", "Our DFT code, r²SCAN DFPT Γ-point phonons, permittivity and Born charges with their ground state (9 atoms, 4×4×4 k-mesh, 6×6×6 k-mesh for the density and further k-points of its own for the field's response): 74 s on 16 vCPUs (Intel Xeon).", "pydefect, finite-size charge corrections, 17 runs: 1 to 3 s each on 4 vCPUs (AMD EPYC), summing to 32 s.", "Its runs, timed or not, include those on the perfect crystal, and any on an element, but not those behind its hull of competing phases."]}}